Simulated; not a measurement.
{"formula": "K4RuO5", "space_group": "C2", "property": "magnetic ground state among collinear orders", "method": {"name": "r²SCAN", "program": "dft", "known_error": "On insulators without a U in our tests, it told rightly whether a magnet has a net moment or is an antiferromagnet in 124 of 135, missed measured ordered moments by 0.4 μB on average, and gave an order to 9 of 22 that really have none. Its competing phases and elements may have used any of our builds. Put on one zero, their energies agreed within 0.13 meV per atom in nine of ten, but about one magnetic run in fifty ended in another state."}, "notes": ["The moments are spins alone, and a site's is that within a sphere whose radius is about 0.4 of its atom's shortest bond. That holds only a third to three quarters of a 4d or 5d ion's spin.", "A label such as O1 counts that element's sites, in the structure's order."], "caution": "Some of these results are doubtful; see the notes after them.", "values": {"magnetic_order": "antiferromagnetic", "kind_of_order_is_decided_in_this_method": true, "net_moment_μB_per_formula_unit": 0.0, "site_moments_μB": {"Ru": [0.87, -0.87], "O1": [0.07, -0.07], "O3": [0.05, -0.05], "O2": [0.21, -0.21]}, "list_of_orders": [{"order": "the ground state's order (spins opposed in none of the Ru–Ru pairs at 5.62 Å, all at 6.23 Å and none at 6.42 Å)", "energy_meV_per_magnetic_atom": -3.5}, {"order": "spins opposed in none of the Ru–Ru pairs at 5.62 Å, all at 6.23 Å and all at 6.42 Å", "energy_meV_per_magnetic_atom": -3.1}, {"order": "spins opposed in all of the Ru–Ru pairs at 5.62 Å, half at 6.23 Å and half at 6.42 Å", "energy_meV_per_magnetic_atom": -2.5}, {"order": "parallel spins", "energy_meV_per_magnetic_atom": 0}]}, "structure": {"cell": {"a": 11.13, "b": 5.617, "c": 7.562, "beta": 130.65}, "sites": [["K", "4c", 0.1199, 0, 0.8308], ["K", "4c", 0.1958, 0.5366, 0.6034], ["Ru", "2a", 0, 0.4814, 0], ["O", "2a", 0, 0.1629, 0], ["O", "4c", 0.0731, 0.4926, 0.824], ["O", "4c", 0.1847, 0.6179, 0.2458]], "relaxed_in": "r²SCAN", "starting_structure": "a calculated one from the Alexandria database"}, "ground_state": {"method": "r²SCAN", "program": "dft", "energy_above_hull_meV_per_atom": 25}, "notes_on_the_results": {"notes": ["By their coarse meshes of k-points, the list's energies can be several meV off.", "The crystal's relaxation began in space group I4 with 10 atoms in the primitive cell, and didn't keep that symmetry.", "The crystal lies 25 meV per atom above another structure of this formula, one built by analogy with a form of K₄MoO₅, in space group P-1.", "Spins are parallel out to 5.62 Å, and opposed in all of the Ru–Ru pairs at 6.23 Å and in none at 6.42 Å.", "This is the lowest state found from 17 collinear starts. The list's distances and energies, per Ru, are from rougher runs with fewer k-points, on one structure close to the final one. With the two compared states relaxed and with the full k-points, this state lies 3.5 meV per Ru below parallel spins. The list leaves out further states, from +0.4 up.", "The starting structure's symmetry leaves electrons in a partly filled degenerate level, which this order's lower symmetry splits. Parallel spins weren't found with the same distortion, so the small difference between the two may hold more than a coupling of the spins.", "Without a U, the gap in r²SCAN of a compound with moments on an open d shell can be several times too narrow.", "The ground state leaves out spin–orbit coupling, which is strong on Ru, and can change or remove the moments, and with them the order and any gap."]}}